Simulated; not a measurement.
{"formula": "ZnWN2", "space_group": "P6_3/mmc", "property": "point defect", "of": {"defect": "W on Zn's site"}, "method": {"name": "DD-RSH-CAM supercell at one k-point, with the atoms held where r²SCAN left them after a search in PBEsol, and corrected for its size", "program": "VASP 6.6.1, with our DFT code for the band gap and the permittivities, and pydefect 0.10.1 for the correction"}, "notes": ["Charges from +3 to −2 were calculated, in a supercell of 96 atoms whose images lie 10.1 Å apart. There, at one mean-value k-point, away from Γ, VASP relaxed 23 defect structures with PBEsol, and then, with r²SCAN, the best at each charge that the defect held. A relaxation stops, often at its first step in the second functional, once it is predicted to gain under 4 meV more in the first or 8 meV in the second, and that gain is counted. One that runs out of steps may have up to 50 meV left. The size correction (after Kumagai and Oba) uses a static permittivity of 18 to 36 by axis.", "Where W has a partly filled d or f shell, its levels are less sure, since its structures and spins come from semilocal functionals, and a hybrid too can misplace such a shell.", "Each charge's spin was chosen at a k-point that splits degenerate levels, and in PBEsol unless another came close there, so a higher one may be the true one. Only the nearest neighbours are listed, so longer bonds may be left out."], "caution": "Some of these results are doubtful; see the notes after them.", "values": {"host_band_gap_eV": 0.84, "stable_charges": [1, 0], "further_charges_may_be_stable": true, "transition_levels": [{"charges": "+1/0", "above_valence_band_eV": null, "below_conduction_band_eV": null}]}, "structure": {"cell": {"a": 2.904, "c": 10.768}, "sites": [["Zn", "2a", 0, 0, 0], ["W", "2c", "1/3", "2/3", 0.25], ["N", "4f", "1/3", "2/3", 0.6294]], "relaxed_in": "r²SCAN", "starting_structure": "a calculated one from the Open Quantum Materials Database"}, "ground_state": {"method": "r²SCAN", "program": "our DFT code", "energy_above_hull_meV_per_atom": 35, "magnetic_order": "none"}, "notes_on_the_results": {"notes": ["VASP then ran DD-RSH-CAM on six of the defect's structures and on the perfect cell, with the atoms held. Those are the states that were stable in r²SCAN or might become so, with any other spin that lay lowest in PBEsol but that neither of the two could hold, and the hybrid hasn't tested any other charge. The valence-band top is the perfect cell's highest level, moved by r²SCAN's step from its k-point to the true top, and the gap of 0.8 eV is DD-RSH-CAM's by our DFT code. These values leave out spin–orbit coupling, which hardly changes the ground state's gap. DD-RSH-CAM's share of exact exchange falls from 100% at short range to 8% at long range, which is the inverse of the crystal's electronic permittivity, and is half way between at 0.3 Å. Where a band edge is made of d levels whose shell isn't full, DD-RSH-CAM's gap can be far too wide: by 1 to 3 eV in the monoxides from MnO to NiO (Liu et al., 2020, J. Phys.: Condens. Matter 32, 015502). In our tests it is 0.7 eV too wide in TiO₂, whose shell is empty, and in LiCoO₂, whose cobalt has no moment, it is 6.5 eV where HSE06 gives 4.2.", "As the Fermi level rises through the gap, the defect's charge goes from +1 to 0. (+1/0) isn't settled: at a charge of 0, a further electron may well be held like the one before it, but this method can't show by how much. It isn't known whether the defect can turn negative.", "Counting from the valence-band top, the study from r²SCAN's energies, in HSE06's gap of 1.0 eV, has (+2/+1) at 0.02 eV; (+1/−1) at 0.87 eV. That puts (+2/+1) 0.94 eV and (+1/−1) 0.08 eV below HSE06's conduction-band bottom. Not all of that study's levels are settled.", "At a charge of +1, with three unpaired electrons and 76% of the atoms' spin on one W, it has 6 N at 2.19 Å, where Zn had 6 N at 2.18 Å.", "These further numbers aren't settled. By DD-RSH-CAM's own states, at +3, +2, +1, 0, −1 and −2, (+1/0) lies 0.23 eV inside the conduction band.", "The remaining notes are on the crystal's structure and ground state.", "Another structure of this formula, one built by analogy with a form of ZnMoN₂, in space group P6_3mc, lies 24 meV per atom below the crystal.", "In r²SCAN, a gap as narrow as this crystal's is often half the real one, or less."], "on_the_method": {"known_error": "This sort of defect wasn't checked systematically, but donors' levels deeper than 0.1 eV were 0.4 eV from measured ones on average, and anion vacancies' 0.2 eV."}}, "run_times": {"this_property": ["Our DFT code, r²SCAN DFPT permittivity and Born charges with their ground state (8 atoms, 243 k-points, further k-points of its own for the field's response): 18 s on 4 vCPUs (AMD EPYC).", "Our DFT code, RPA@r²SCAN dielectric matrix at one q-point with its ground state (8 atoms, 9 k-points, 706 empty bands, 150 eV screening cutoff): 4 s on 4 vCPUs (AMD EPYC).", "Our DFT code, DD-RSH-CAM single point, 2 runs (8 atoms, 243 k-points): 18 to 23 s each on 16 vCPUs (AMD EPYC).", "Our DFT code, DD-RSH-CAM's screened stand-in single point with band energies (8 atoms, 243 k-points, bands at 2 k-points): 26 s on 16 vCPUs (AMD EPYC).", "Our DFT code, r²SCAN single point (8 atoms, 192 k-points): 8 s on 4 vCPUs (Intel Xeon Platinum 8375C).", "Our DFT code, HSE06 single point with band energies (8 atoms, 243 k-points, bands at 2 k-points): 37 s on 16 vCPUs (AMD EPYC).", "Our DFT code, HSE06 single point (8 atoms, 243 k-points): 33 s on 16 vCPUs (Intel Xeon).", "Our DFT code, r²SCAN single point with band energies (8 atoms, 300 k-points, bands at 4 k-points): 6 s on 4 vCPUs (AMD EPYC).", "Our DFT code, r²SCAN DFPT Γ-point phonons, permittivity and Born charges with their ground state (8 atoms, 243 k-points, further k-points of its own for the field's response): 15 s on 16 vCPUs (AMD EPYC).", "pydefect, finite-size charge corrections, 28 runs: 2 to 4 s each on 4 vCPUs, summing to 68 s.", "Its runs, timed or not, include those on the perfect crystal, and the semilocal search for the defect's structures."]}}